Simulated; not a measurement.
{"formula": "Sc3Co6P5", "space_group": "Pmmn", "property": "orbital make-up of the electronic states", "method": {"name": "r²SCAN, with Löwdin's projections of the states", "program": "our DFT code", "known_error": "In our tests on 61 crystals, our DFT code and VASP agreed within 0.05 eV on a centre and 1 point on a share nine times in ten, but another choice of orbitals often changes a share by 10 to 60% of itself, and typically moves a centre by 0.1 eV, or by 0.3 for an early metal's d and 0.7 for a metal's p."}, "notes": ["Our DFT code projects the states on free atoms' orbitals, made orthogonal by Löwdin's method, and our own script averages over energy, so counts and shares are approximate.", "A shell's centre is the mean energy of the middle 80% of its filled states, over all its element's atoms, and its marks are the means around their 10% and 90% points. Its count includes its share of the bonds, so a formally empty shell has one too.", "Energies are from the Fermi level, and states are counted down to −12 eV, or −17 for Sc 3d and P 3p. A shell may have gaps between its marks, so its centre is a mean and needn't be a level. Weight in a distant band can pull a mark far out, and the centre too.", "Densities of states are of both spins, and are converged to about 5%, except beside narrow peaks and in dips. Those at the Fermi level are averaged over about 0.1 eV, so beside a steep edge they take in its tail.", "The rest of the states lies in shells that aren't named, such as most elements' outer s, or in no orbital, as between the atoms. Most metals' empty p shells aren't projected on, so their neighbours' counts and shares take in part of that weight.", "The d shell of Sc is wide enough to take in part of the neighbours' states, so its weight in the filled states and at the Fermi level can be too high.", "The remaining notes are on the crystal's structure and ground state.", "r²SCAN puts the magnetic metals Cr, Fe and Co too low in energy beside many of their compounds, so one that has been made can seem unstable, most of all where that element is among its competing phases.", "r²SCAN can give a metal moments that are too large, or that the real one lacks, and can choose the wrong order."], "structure": {"origin_choice": 2, "cell": {"a": 3.61, "b": 11.228, "c": 8.837}, "sites": [["Sc", "2a", 0.25, 0.25, 0.2423], ["Sc", "4e", 0.25, 0.5925, 0.2543], ["Co", "2b", 0.25, 0.75, 0.0139], ["Co", "2b", 0.25, 0.75, 0.5215], ["Co", "4e", 0.25, 0.0804, 0.4895], ["Co", "4e", 0.25, 0.5543, 0.905], ["P", "2a", 0.25, 0.25, 0.6191], ["P", "4e", 0.25, 0.1307, 0.9755], ["P", "4e", 0.25, 0.5773, 0.6539]], "relaxed_in": "r²SCAN", "starting_structure": "a calculated one from the Alexandria database"}, "values": {"filled_shells": {"Sc 3d": {"electrons_per_atom": 2.0, "centre_eV": -2.68, "lower_mark_eV": -8.1, "upper_mark_eV": -0.3}, "Co 3d": {"electrons_per_atom": 8.0, "centre_eV": -2.19, "lower_mark_eV": -4.8, "upper_mark_eV": -0.7}, "P 3p": {"electrons_per_atom": 3.8, "centre_eV": -4.97, "lower_mark_eV": -6.8, "upper_mark_eV": -2.1}}, "states_at_the_fermi_level_per_eV_per_atom": 0.51, "mean_states_per_eV_per_atom_in_ranges_from_the_fermi_level": {"−1.5 to 0 eV": 0.97, "−0.3 to 0 eV": 0.72, "0 to 0.3 eV": 0.43, "0 to 1.5 eV": 0.52}, "shares_at_the_fermi_level_percent": {"Co 3d": 59, "Sc 3d": 20, "P 3p": 14, "the rest": 7}, "states_at_the_fermi_level_per_eV_per_atom_of_its_element": {"Sc 3d": 0.48, "Co 3d": 0.69, "P 3p": 0.2}}, "ground_state": {"method": "r²SCAN", "program": "our DFT code", "energy_above_hull_meV_per_atom": 48, "magnetic_order": "ferrimagnetic"}, "notes_on_the_results": {"notes": ["Within 1.5 eV of the Fermi level the density of states, per eV and atom and averaged over about 0.1 eV, is highest (1.69) at the lower end of that range. Within 1.5 eV of the Fermi level it is lowest (0.42) at +0.15 eV."]}, "run_times": {"this_property": ["Our DFT code, r²SCAN single point with density of states (28 atoms, 160 k-points, 864-point k-mesh for the density of states, spin-polarised): 9.1 min on 16 vCPUs (Intel Xeon)."]}}